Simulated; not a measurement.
{"step": "CH3CH* → CH3* + CH*", "face": "Co(0001)", "about": "Part of a network of reactions for the thermal atomic layer deposition of Co on itself. The slab was cut from the crystal at rev-vdW-DF2's lattice (a = 2.478, c = 4.003 Å), and is 6.0 Å thick, with its lowest 50% of atoms held. It's a magnet in rev-vdW-DF2, with up to 1.7 μB on an atom, and the learned potentials that proposed its structures take no spin. In rev-vdW-DF2's tests of this slab with Cl, CO and an adatom, a finer k-mesh than the energies' moved an energy of adsorption by up to 0.02 eV (1.2%), a wider cell (where the site was the same) by 0.01 eV (0.7%), and more held layers by 0.02 eV (0.9%), where the percentages are of those energies' mean size. r²SCAN+rVV10 makes the clean slab a stronger magnet than rev-vdW-DF2 does (1.80 μB an atom against 1.67), and can stand apart on it: counted from CH₄ and H₂, it puts a C atom 0.67 eV higher, against at most 0.13 on the pure metals without spin.", "method": "Plane-wave PAW DFT in our DFT code. rev-vdW-DF2 made the structures and vibrations, from starts that learned potentials proposed, and r²SCAN+rVV10, optB88-vdW and RPBE are single points on those structures. optB88-vdW is close kin to rev-vdW-DF2, so their agreement shows little, and RPBE has no dispersion, so it binds large fragments too weakly. A star marks what is adsorbed. Each fragment is alone in its cell on a clean face, where a film that grows is crowded and rough. Energies are electronic, with no zero-point energy unless they say so. The slab is Co64, with its lowest 32 atoms held, in a cell of 0.85 nm² by 22.5 Å, with a dipole correction. Its k-mesh is 2×2 shifted for structures and 3×3 shifted for energies, which are extrapolated from a Gaussian smearing of 0.2 eV. Each energy had a search for lower electronic states. rev-vdW-DF2's also tested for a magnet, and the other methods have spin only where it found one. Wavenumbers are with the slab held still, so by the reduced mass the stretch of a bond to one of its atoms is too low, by up to about half where that atom is much the lighter. Reactants and products are each at their lowest found, and apart, from runs that aren't among those timed here. Atoms count as bonded within 1.22 times the sum of their covalent radii plus 0.1 Å, and hollows of different stacking aren't told apart.", "search": "The learned potential PET-MAD began 18 scans and 40 guesses with the bonds half made, and refined the lowest, which it also tried at 24 other places. Another learned potential climbed from 32 copies of the lowest tops. DFT tried 2 of the lowest paths, and a lower one may exist. Moves between sites and conformers are taken to be faster than the step. One calculator jumped between all these structures, which is the likely cause of any warning on its trajectory's energy.", "known_errors": ["Against 15 barriers of small molecules on Ru, Rh, Ir and NiAl, derived from measurements (three are those of functionals that match molecular beams, one of them RPBE), the mean absolute error was 0.41 eV (46% of the mean size) in rev-vdW-DF2, 0.50 (55%) in r²SCAN+rVV10, 0.35 (39%) in optB88-vdW and 0.16 (18%) in RPBE. On average rev-vdW-DF2 put the 7 from the gas 0.56 eV (77%) too low, the 5 splittings on the surface 0.29 eV (31%) too low and the 3 recombinations 0.28 eV (22%) too high. In rev-vdW-DF2, 29 differences between them of over 0.2 eV (0.87 on average) were 58% off, and 86% had the right sign. So rev-vdW-DF2 missed our pass mark (0.2 eV and 25%, with differences under 50% off and 85% right in sign). RPBE met it. Trends between faces are barely tested. No measured case had a halogen, a precursor or a large ligand, or was on Mo or a silicide.", "A random 162 steps were searched again on PET-MAD alone, about three times as hard and from another seed. In rev-vdW-DF2 its top was over 0.1 eV lower (about 14% of a typical barrier) in 24, and that much higher in 11. Only 10 of the lower ones were converged saddles that lead to the products, and those were at most 0.5 eV lower.", "As a test of the program alone, VASP made r²SCAN+rVV10 single points on the same structures for 1099 steps of smaller fragments without spin. Its barriers differed from our DFT code's by a mean 0.004 eV (0.6% of their mean size), and by at most 0.03."], "outcome": "The top is a saddle that was converged on DFT's forces, with a negative curvature along its mode. DFT relaxations from its two sides gave the structures before and after it. Those could stop at 0.05 eV/Å, so either may be a shelf and no true minimum.", "top_above_the_reactants_eV": {"rev-vdW-DF2": 0.97, "r²SCAN+rVV10": 1.09, "optB88-vdW": 0.97, "RPBE": 1.1, "range": "0.13 eV, 13% of their mean size (0.12 eV without RPBE)"}, "reaction_energy_eV": {"rev-vdW-DF2": -0.15, "r²SCAN+rVV10": -0.08, "optB88-vdW": -0.11, "RPBE": 0.09, "range": "0.24 eV, 223% of their mean size (0.07 eV without RPBE)", "signs": "differ, but only by RPBE's"}, "rates": {"about": "By transition-state theory, at kT/h over the highest in free energy of the top and the two sides, with no tunnelling, diffusion or count of equivalent paths. Where two fragments meet, a constant is per site, and is to be multiplied by both coverages. The adsorbate's atoms vibrate harmonically on a rigid slab, with imaginary modes and those under 50 cm⁻¹ raised to that, which understates the entropy of what is loosely bound.", "°C": [200, 300, 400], "forward": {"rev-vdW-DF2_zero_point_change_to_the_top_eV": -0.05, "rev-vdW-DF2_prefactor_over_the_top_at_300_°C_per_s": "4.3e+12", "log10_rate_constant_per_s": {"rev-vdW-DF2": [2.7, 4.5, 5.8], "r²SCAN+rVV10": [1.5, 3.5, 4.9], "optB88-vdW": [2.8, 4.5, 5.8], "RPBE": [1.3, 3.4, 4.8], "range": [1.5, 1.1, 1.0], "range_without_RPBE": [1.3, 1.0, 0.9]}}, "backward": {"rev-vdW-DF2_zero_point_change_to_the_top_eV": 0.04, "rev-vdW-DF2_prefactor_over_the_top_at_300_°C_per_s": "1.3e+13", "log10_rate_constant_per_s": {"rev-vdW-DF2": [0.6, 2.8, 4.4], "r²SCAN+rVV10": [0.2, 2.5, 4.1], "optB88-vdW": [1.1, 3.2, 4.7], "RPBE": [1.8, 3.8, 5.2], "range": [1.6, 1.3, 1.1], "range_without_RPBE": [0.9, 0.7, 0.6]}}}, "in_rev-vdW-DF2": {"apart": {"CH3CH*": "C to 3 Co; H to 1 Co", "CH3*": "C to 3 Co", "CH*": "C to 3 Co"}, "along_the_path": {"before": {"eV_against_the_top_on_the_structures_mesh": -0.95, "parting_C1–C3_Å": 1.52, "bonded": "C to 3 Co; H to 1 Co"}, "top": {"eV_against_the_top_on_the_structures_mesh": 0.0, "parting_C1–C3_Å": 1.96, "bonded": "C to 3 Co; C to 1 Co"}, "after": {"eV_against_the_top_on_the_structures_mesh": -1.01, "parting_C1–C3_Å": 3.16, "bonded": "C to 3 Co (×2)"}}, "at_the_top": {"bonds_to_the_slab_Å": {"C1–Co(s)": [1.86, 1.91, 1.91], "C3–Co(s)": [2.12]}, "own_bonds_Å": {"C1–H2": 1.1, "C3–H4": 1.11, "C3–H5": 1.09, "C3–H6": 1.09}, "bader_charge_e": -0.52, "bader_charges_e": {"C1": -0.51, "H2": 0.08, "C3": -0.17, "H4": 0.02, "H5": 0.03, "H6": 0.03}, "work_function_eV": {"clean": 5.21, "with_it": 4.68}, "d_band_centre_of_the_bonded_atoms_when_clean_eV": -1.39, "moment_of_the_cell_μB": {"clean": 106.89, "with_it": 104.92}, "largest_move_of_a_slab_atom_Å": 0.17, "wavenumbers_cm-1": "456i 99 234 272 336 373 502 539 709 806 997 1168 1369 1386 2788 2970 2996 3067", "structure_Å": "C1 0.00 0.00 1.28; H2 -0.48 0.27 2.23; C3 1.46 -0.84 2.28; H4 2.40 -1.38 2.04; H5 1.72 0.05 2.85; H6 0.82 -1.52 2.85; Co(s) -1.22 -0.77 0.04; Co(s) 0.06 1.45 0.04; Co(s) 1.30 -0.75 0.17"}}, "run_times": ["a search for a fragment's poses with the learned potential PET-MAD (70 atoms): 196 s on 16 vCPUs (AMD EPYC).", "a search for a step's saddles with the learned potential PET-MAD (70 atoms): 929 s on 16 vCPUs (Intel Xeon).", "rev-vdW-DF2 search for a saddle and its ends in our DFT code, with the learned potential PET-MAD choosing the steps (70 atoms): 2,817 s on 16 vCPUs (Intel Xeon).", "rev-vdW-DF2 relaxation of a slab in our DFT code (64 atoms): 82 s on 16 vCPUs (Intel Xeon).", "rev-vdW-DF2 single point on a slab in our DFT code, with a search for lower electronic states, 3 runs (64 to 70 atoms): 138 to 294 s each on 16 vCPUs (AMD EPYC, Intel Xeon).", "r²SCAN+rVV10 single point on a slab in our DFT code, with a search for lower electronic states, 2 runs (64 to 70 atoms): 241 to 263 s each on 16 vCPUs (AMD EPYC).", "optB88-vdW single point on a slab in our DFT code, with a search for lower electronic states, 2 runs (64 to 70 atoms): 277 to 400 s each on 16 vCPUs (Intel Xeon).", "RPBE single point on a slab in our DFT code, with a search for lower electronic states, 2 runs (64 to 70 atoms): 124 s each on 16 vCPUs (AMD EPYC).", "searches for saddles and their ends with a learned potential, and not DFT (70 atoms): 21 s on one shared H100.", "rev-vdW-DF2 force constants of an adsorbate by finite differences in our DFT code (70 atoms): 678 s on 16 vCPUs (AMD EPYC)."]}